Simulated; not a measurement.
{"formula": "Y2Ir3CuGe4", "space_group": "P-4m2", "property": "electric field gradients and quadrupole couplings", "method": {"name": "r²SCAN", "program": "dft", "known_error": "These runs use's own PAW data, which differ from the ground state's."}, "notes": ["The gradients are for atoms at rest. Vzz is the tensor's principal value of largest size. A coupling is the size of eQVzz/h, for the isotope's tabulated quadrupole moment Q (Stone, IAEA, INDC(NDS)-0833, 2021). A site's number counts its element's sites in the structure's order.", "Spin–orbit coupling is left out, which can move the gradients at and beside Ir. In our tests it moved some heavy elements' by next to nothing, and Bi's in Bi₂Se₃ by over half."], "caution": "Some of these results are doubtful; see the notes after them.", "values": {"sites": {"Y": {"Vzz_1e21_V_per_m2": 4.02, "asymmetry": 0.47}, "Ir1": {"Vzz_1e21_V_per_m2": -10.4, "asymmetry": 0.0, "Vzz_axis": "along c", "isotope": "191Ir", "quadrupole_coupling_size_MHz": 206, "highest_NQR_line_MHz": 103}, "Ir2": {"Vzz_1e21_V_per_m2": 2.56, "asymmetry": 0.03, "Vzz_axis": "at right angles to c", "isotope": "191Ir", "quadrupole_coupling_size_MHz": 50.6, "highest_NQR_line_MHz": 25.3}, "Cu": {"Vzz_1e21_V_per_m2": 3.49, "asymmetry": 0.0, "isotope": "63Cu", "quadrupole_coupling_size_MHz": 18.6, "highest_NQR_line_MHz": 9.29}, "Ge1": {"Vzz_1e21_V_per_m2": -3.99, "asymmetry": 0.0, "isotope": "73Ge", "quadrupole_coupling_size_MHz": 18.9, "highest_NQR_line_MHz": 3.15}, "Ge2": {"Vzz_1e21_V_per_m2": -4.24, "asymmetry": 0.0, "isotope": "73Ge", "quadrupole_coupling_size_MHz": 20.1, "highest_NQR_line_MHz": 3.35}, "Ge3": {"Vzz_1e21_V_per_m2": 6.0, "asymmetry": 0.23, "isotope": "73Ge", "quadrupole_coupling_size_MHz": 28.4, "highest_NQR_line_MHz": 4.72}}}, "structure": {"cell": {"a": 4.183, "c": 10.1}, "sites": [["Y", "2g", 0, 0.5, 0.2533], ["Ir", "1a", 0, 0, 0], ["Ir", "2g", 0, 0.5, 0.6293], ["Cu", "1b", 0.5, 0.5, 0], ["Ge", "1c", 0.5, 0.5, 0.5], ["Ge", "1d", 0, 0, 0.5], ["Ge", "2g", 0, 0.5, 0.8679]], "relaxed_in": "r²SCAN", "starting_structure": "a calculated one from the Alexandria database"}, "ground_state": {"method": "r²SCAN", "program": "dft", "energy_above_hull_meV_per_atom": 53, "magnetic_order": "none"}, "notes_on_the_results": {"notes": ["At Ir2, a coarser mesh of k-points changes the gradient by 7%.", "By Löwdin's projections in the DFT code, Ir1's d orbitals hold 8.16 electrons, and dxy + dx²−y² − (dxz + dyz)/2 − dz² is −0.12, with z along the axis of Vzz; Ir2's d orbitals hold 8.15 electrons, and dxy + dx²−y² − (dxz + dyz)/2 − dz² is +0.01, with z along the axis of Vzz. These counts move charge from anions to cations, so they compare only between sites with like neighbours, and to about 0.03 electron. A positive imbalance makes Vzz more positive, but uneven p orbitals, which aren't counted, often outweigh it.", "The gradient at Ir1 and Ir2 is less sure than the known error says.", "At Y, Cu, Ge1, Ge2 and Ge3, a coarser mesh of k-points may change the gradient by up to a quarter, or by 0.04 × 10²¹ V/m² where it is small."]}, "run_times": {"this_property": ["r²SCAN single point with electric field gradients (10 atoms, 2,250 k-points): 1.7 min on 4 vCPUs (Intel Xeon).", "r²SCAN single point with electric field gradients on a coarser k-mesh as a check (10 atoms, 1,024 k-points): 61 s on 4 vCPUs (Intel Xeon).", "r²SCAN single point (10 atoms, 486 k-points): 40 s on 4 vCPUs (AMD EPYC).", "Together these used 13 vCPU-minutes."]}}